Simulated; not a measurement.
{"formula": "Ba4SrCa8", "space_group": "R-3m", "property": "Bader charges", "method": {"name": "r²SCAN, with Bader's analysis of the density", "program": "our DFT code", "known_error": "In our tests on over 100 crystals, our DFT code's and VASP's mean charges of an element differed by 0.01 e in the median, and by about 0.3 e at most, in perchlorates, where our DFT code's match a calculation with all the electrons."}, "notes": ["Sites are numbered by element in the order of the structure's list, and are given only where an element's atoms differ by 0.05 e or more.", "A Bader charge is not an oxidation state: in a salt it's usually smaller, and in an alloy it also counts how the atoms share the space.", "Our own script averages the atoms' charges, and gives any maximum of the density on a bond between two like atoms of a non-metal or metalloid to those atoms.", "Electrons between the atoms, as in an electride, count as an atom's unless the density has a maximum there."], "structure": {"cell": {"a": 6.541, "c": 52.419}, "sites": [["Ba", "6c", 0, 0, 0.1534], ["Ba", "6c", 0, 0, 0.3849], ["Sr", "3a", 0, 0, 0], ["Ca", "6c", 0, 0, 0.0781], ["Ca", "6c", 0, 0, 0.2322], ["Ca", "6c", 0, 0, 0.3068], ["Ca", "6c", 0, 0, 0.4611]], "relaxed_in": "r²SCAN", "starting_structure": "a calculated one from the Alexandria database"}, "values": {"mean_charges_e": {"Ba": 0.53, "Sr": 0.88, "Ca": -0.36}, "charges_of_unlike_sites_e": {"Ba1": 0.47, "Ba2": 0.6, "Ca1": -0.57, "Ca2": 0.55, "Ca3": -0.76, "Ca4": -0.67}, "mean_basin_volumes_Å3": {"Ba": 45.1, "Sr": 33.8, "Ca": 53.9}, "electrons_outside_the_atoms_per_formula_unit": 0.12}, "ground_state": {"method": "r²SCAN", "program": "our DFT code", "energy_above_hull_meV_per_atom": 36, "magnetic_order": "none"}, "notes_on_the_results": {"notes": ["The density has maxima away from the nuclei, whose 0.12 electrons per formula unit belong to no atom."]}, "run_times": {"this_property": ["Our DFT code, r²SCAN single point with Bader charges (13 atoms, 169 k-points): 16 s on 16 vCPUs (AMD EPYC)."]}}